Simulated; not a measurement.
{"formula": "CsKSn2O3", "space_group": "R-3m", "property": "spin–orbit splittings at the band edges", "method": {"name": "r²SCAN with spin–orbit coupling", "program": "dft", "known_error": "In our tests on 11 semiconductors with no atom heavier than tellurium, r²SCAN's split-off energies were typically 5% under the measured ones (in Carrier and Wei, arXiv:cond-mat/0403409), while its gaps are usually too narrow, and its spin splittings have had only one test against measurement (Sakano et al., arXiv:1205.3005)."}, "notes": ["The bands, and so the gap, were made self-consistent with spin–orbit coupling, with no atom moved.", "The crystal has an inversion, which with time reversal keeps every level twofold, so no band's spins are split.", "The remaining notes are on the crystal's structure and ground state.", "The gap in r²SCAN+rVV10 is typically 20 to 30% too narrow, by our tests."], "values": {"r²SCAN_gap_without_the_coupling_eV": 1.37, "r²SCAN_gap_with_the_coupling_eV": 1.28, "valence_top_at": "Γ", "conduction_bottom_at": "Γ", "valence_spin_splitting_meV": 0, "valence_spin_splitting_coefficient_α_eV_Å": 0, "conduction_spin_splitting_meV": 0, "conduction_spin_splitting_coefficient_α_eV_Å": 0}, "structure": {"cell": {"a": 6.036, "c": 15.685}, "sites": [["Cs", "3a", 0, 0, 0], ["K", "3b", 0, 0, 0.5], ["Sn", "6c", 0, 0, 0.2342], ["O", "9d", 0.5, 0, 0.5]], "relaxed_in": "r²SCAN+rVV10", "starting_structure": "a calculated one, made by putting other elements into a structure from the Materials Project or the Crystallography Open Database and relaxing it with the learned potential PET-OMat"}, "ground_state": {"method": "r²SCAN+rVV10", "program": "dft", "energy_above_hull_meV_per_atom": 21, "magnetic_order": "none"}, "notes_on_the_results": {"notes": ["Without the coupling, neither edge is a threefold level that lies clear of the other bands, so no split-off energy is given."]}, "run_times": {"this_property": ["r²SCAN single point, 2 runs (7 atoms): 5 s (4×4×4 k-mesh) and 10 s (6×6×6 k-mesh) on 4 vCPUs (Intel Xeon).", "r²SCAN single point with band energies, 2 runs (7 atoms, 4×4×4 k-mesh): 10 s (bands at 3 k-points) and 14 s (bands at 60 k-points) on 4 vCPUs (Intel Xeon).", "r²SCAN+SOC single point with band energies (7 atoms, 4×4×4 k-mesh, with a search for the band edges over many further k-points): 11 s on 16 vCPUs (Intel Xeon).", "Together these used 5.5 vCPU-minutes."]}}